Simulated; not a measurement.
{"formula": "BaAg2SiS4", "space_group": "I222", "property": "elastic stiffness", "method": {"name": "r²SCAN, from the stresses under strains of about 1% with the atoms relaxed, at 0 K", "program": "dft", "known_error": "In our tests of r²SCAN on semiconductors and insulators without moments, the bulk modulus was typically 6% from the measured one (167 crystals), and the shear modulus 4%, mostly too high (57)."}, "notes": ["The constants are the independent ones, in Voigt's notation, with x along a and y in the plane of a and b.", "The first three moduli are a polycrystal's, as Hill's means of Reuss's and Voigt's bounds, and they give the sound speeds and the Debye temperature. The hydrostatic bulk modulus is a single crystal's, in the limit of zero pressure. The minimum conductivity is Cahill's estimate of what vibrations alone would carry in the same solid fully disordered, at high temperature, and isn't the crystal's.", "An elastically stable crystal can still have unstable vibrations.", "The remaining notes are on the crystal's structure and ground state.", "r²SCAN puts Cu's and Ag's filled d levels too high, so such a compound's gap is typically 0.6 to 1.1 eV too narrow, and can close."], "structure": {"cell": {"a": 6.692, "b": 6.915, "c": 8.014}, "sites": [["Ag", "4i", 0, 0, 0.2962], ["Ba", "2b", 0.5, 0, 0], ["Si", "2d", 0, 0.5, 0], ["S", "8k", 0.1831, 0.3179, 0.151]], "relaxed_in": "r²SCAN", "starting_structure": "a calculated one, made by putting other elements into a structure from the Materials Project or the Crystallography Open Database and relaxing it with the learned potential PET-OMat"}, "values": {"bulk_modulus_GPa": 44.9, "shear_modulus_GPa": 18.5, "young_modulus_GPa": 48.7, "poisson_ratio": 0.32, "elastically_stable": true, "elastic_constants_GPa": {"C11": 106, "C12": 45.6, "C13": 38.0, "C22": 47.7, "C23": 29.9, "C33": 59.1, "C44": 19.2, "C55": 19.8, "C66": 26.7}, "density_g_per_cm3": 4.56, "hydrostatic_bulk_modulus_GPa": 40.9, "bulk_modulus_bounds_GPa": [40.9, 48.9], "shear_modulus_bounds_GPa": [17.2, 19.8], "universal_anisotropy_index": 0.96, "bulk_over_shear_modulus": 2.43, "young_moduli_along_x_y_z_GPa": [60.5, 24.1, 38.9], "linear_compressibilities_along_x_y_z_per_TPa": [-0.71, 15.7, 9.41], "longitudinal_sound_speed_km_per_s": 3.9, "transverse_sound_speed_km_per_s": 2.01, "mean_sound_speed_km_per_s": 2.25, "debye_temperature_K": 235, "minimum_lattice_thermal_conductivity_W_per_m_K": 0.54}, "ground_state": {"method": "r²SCAN", "program": "dft", "energy_above_hull_meV_per_atom": 0, "magnetic_order": "none"}, "run_times": {"this_property": ["r²SCAN relaxation in a fixed cell for the elastic constants, 6 runs (8 atoms, 108 k-points): from 11 s to 17 s (both of those: 6 steps) on 16 vCPUs (AMD EPYC), summing to 82 s.", "r²SCAN relaxation in a fixed cell for the elastic constants (8 atoms, 108 k-points, 4 steps): 23 s on 4 vCPUs (AMD EPYC).", "Together these used 23 vCPU-minutes."]}}